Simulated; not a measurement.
{"formula": "NaTiF4", "space_group": "Pbcn", "property": "Bader charges", "method": {"name": "r²SCAN+U (U = 1.4 eV on Ti), with Bader's analysis of the density", "program": "our DFT code", "known_error": "In our tests on over 100 crystals, our DFT code's and VASP's mean charges of an element differed by 0.01 e in the median, and by about 0.3 e at most, in perchlorates, where our DFT code's match a calculation with all the electrons."}, "notes": ["A Bader charge is not an oxidation state: in a salt it's usually smaller, and in an alloy it also counts how the atoms share the space.", "Our own script averages the atoms' charges, and gives any maximum of the density on a bond between two like atoms of a non-metal or metalloid to those atoms.", "The remaining notes are on the crystal's structure and ground state.", "In our tests on five chlorides and bromides, the gap in r²SCAN with a U was up to 1.5 eV too narrow. We have tested no fluoride, whose gap may be several eV too narrow.", "r²SCAN+U can choose the wrong magnetic order, or give one to a crystal that really has none.", "A U can give moments to a compound with one d electron that really has none, as it does the metal SrVO₃, and VO₂, whose ions really pair."], "structure": {"cell": {"a": 4.961, "b": 5.801, "c": 11.009}, "sites": [["Na", "4a", 0, 0, 0], ["Ti", "4c", 0, 0.3334, 0.25], ["F", "8d", 0.1794, 0.3097, 0.0991], ["F", "8d", 0.2447, 0.0757, 0.3159]], "relaxed_in": "r²SCAN+U (U = 1.4 eV on Ti)", "starting_structure": "a measured one from the Crystallography Open Database"}, "values": {"mean_charges_e": {"Na": 0.91, "Ti": 2.21, "F": -0.78}, "mean_basin_volumes_Å3": {"Na": 8.3, "Ti": 8.1, "F": 15.7}}, "ground_state": {"method": "r²SCAN+U", "program": "our DFT code", "energy_above_hull_meV_per_atom": 0, "magnetic_order": "antiferromagnetic"}, "run_times": {"this_property": ["Our DFT code, r²SCAN+U single point with Bader charges (24 atoms, 120 k-points, spin-polarised): 47 s on 16 vCPUs (AMD EPYC)."]}}